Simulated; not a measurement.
{"formula": "V6GaAl", "space_group": "Amm2", "property": "magnetic moments under pressure", "method": {"name": "r²SCAN, from cells of slightly less and more volume with the shape and atoms relaxed, at 0 K", "program": "dft", "known_error": "In our tests of r²SCAN on three strongly magnetic metals, the net moment's fall with pressure was within 12% of the measured one in two of them, but three times too small in YFe₂, and in 29 crystals whose d ln m/d ln V was 1 or more, another meta-GGA found no magnetic order in half, and typically differed by a factor of two in the rest."}, "notes": ["The remaining notes are on the crystal's structure and ground state.", "r²SCAN can give a metal moments that are too large, or that the real one lacks, and can choose the wrong order."], "structure": {"cell": {"a": 4.286, "b": 5.798, "c": 8.82}, "sites": [["V", "2a", 0, 0, 0], ["V", "2b", 0.5, 0, 0.2656], ["V", "4d", 0, 0.2519, 0.7427], ["V", "4e", 0.5, 0.2507, 0.5254], ["Ga", "2a", 0, 0, 0.4849], ["Al", "2b", 0.5, 0, 0.7848]], "relaxed_in": "r²SCAN", "starting_structure": "a calculated one from the Alexandria database"}, "values": {"log_moment_slope_with_log_volume": 6.25, "hydrostatic_bulk_modulus_GPa": 154}, "ground_state": {"method": "r²SCAN", "program": "dft", "energy_above_hull_meV_per_atom": 56, "magnetic_order": "antiferromagnetic"}, "notes_on_the_results": {"notes": ["With 2% less and more volume (steps of 0.02 in ln V), and the shape and atoms relaxed, in the same magnetic order, the pressure changes by +3.22 and −2.94 GPa, which is a bulk modulus of 154 GPa. Each 1% of volume changes a by 0.28%, b by 0.38% and c by 0.35%.", "The integral of the spin density's size, which is 0.50 μB per atom, changes by −12.76% when squeezed and by +12.23% when stretched, so d ln m/d ln V is 6.25."]}, "run_times": {"this_property": ["r²SCAN relaxation in a fixed cell, 6 runs (8 atoms, 768 k-points, spin-polarised): from 27 s (1 step) to 88 s (5 steps) on 16 vCPUs (AMD EPYC), summing to 5.9 min."]}}